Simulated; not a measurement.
{"formula": "Bi2Ti3(PO4)6", "space_group": "R3", "property": "spin–orbit splittings at the band edges", "method": {"name": "r²SCAN with spin–orbit coupling", "program": "dft", "known_error": "In our tests on 11 semiconductors with no atom heavier than tellurium, r²SCAN's split-off energies were typically 5% under the measured ones (in Carrier and Wei, arXiv:cond-mat/0403409), while its gaps are usually too narrow, and its spin splittings have had only one test against measurement (Sakano et al., arXiv:1205.3005)."}, "notes": ["The bands, and so the gap, were made self-consistent with spin–orbit coupling, with no atom moved.", "Coordinates of k are in the reciprocal axes of the conventional cell."], "values": {"r²SCAN_gap_without_the_coupling_eV": 2.99, "r²SCAN_gap_with_the_coupling_eV": 2.94, "valence_top_at": "zone-boundary point k = (0, 0.5, 1)", "conduction_bottom_at": "near k = (0, 0, 0.13)", "valence_spin_splitting_meV": 0, "valence_spin_splitting_coefficient_α_eV_Å": "under 0.05", "conduction_spin_splitting_meV": 7, "conduction_spin_splitting_coefficient_α_eV_Å": 0.11}, "structure": {"cell": {"a": 8.387, "c": 22.647}, "sites": [["Bi", "3a", 0, 0, -0.0007], ["Bi", "3a", 0, 0, 0.4687], ["Ti", "3a", 0, 0, 0.1552], ["Ti", "3a", 0, 0, 0.6375], ["Ti", "3a", 0, 0, 0.838], ["P", "9b", -0.0013, 0.3528, 0.5791], ["P", "9b", 0.0187, 0.7263, 0.742], ["O", "9b", 0.0073, 0.4535, 0.635], ["O", "9b", 0.0215, 0.8372, 0.0811], ["O", "9b", 0.0454, 0.826, 0.6832], ["O", "9b", 0.078, 0.8665, 0.7912], ["O", "9b", 0.0863, 0.8489, 0.4156], ["O", "9b", 0.1544, 0.4741, 0.8646], ["O", "9b", 0.1852, 0.46, 0.2531], ["O", "9b", 0.1926, 0.4471, 0.5516]], "relaxed_in": "r²SCAN", "starting_structure": "a calculated one from the Alexandria database"}, "ground_state": {"method": "r²SCAN", "program": "dft", "energy_above_hull_meV_per_atom": 66, "magnetic_order": "none"}, "notes_on_the_results": {"notes": ["Without the coupling, the conduction edge at Γ has three levels within 77 meV. With it, the second pair of levels there lies 40 meV higher than the first, and the third 108 meV higher. The closest fit to one threefold level has a split-off energy of 53 meV. That doesn't count as a value, since without the coupling another level lies only 193 meV beyond them, and may be among those pairs.", "Without the coupling, the valence edge isn't a threefold level that lies clear of the other bands, so it gets no split-off energy.", "Spins at the valence edge: the band's two branches lie within 1 meV of each other. Near the zone-boundary point k = (0, 0.5, 1) they have no splitting that is linear in k, or one with a coefficient under 0.05 eV Å. The fit gives about 0.017, which is too small to be resolved here.", "Spins at the conduction edge: the band's two branches lie 7.3 meV apart. The edge lies 0.035 Å⁻¹ from Γ, where time reversal makes them meet, and 1.5 meV lower than the band there. Near Γ they part by 2αk, with a linear coefficient α of 0.11 eV Å along [0 0 1] and under 0.05 across it. The spins keep mostly to one axis, along [0 0 1]. Their component along it makes up 100% of their squared length, with each direction of k weighted by its splitting squared. But the spin–orbit field that splits the branches keeps less to one axis than the spins do, since they follow it more fully along some axes than along others. The field's share, which is the largest α² over the sum of α² along α's three principal axes, is 81%, and counts as the overall share. Rashba's pattern makes up 0% of the spins' squared length, with the same weights.", "The remaining notes are on the crystal's structure and ground state.", "Without spin–orbit coupling, a wide gap in r²SCAN of an oxide of Bi is typically within about 10% of the measured edge of absorption."]}, "run_times": {"this_property": ["r²SCAN+SOC single point with band energies (35 atoms, 25 k-points, with a search for the band edges over many further k-points): 90 s on 16 vCPUs (AMD EPYC)."]}}